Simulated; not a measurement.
{"material": "Au(111) on LaInO₃(100) (orthorhombic perovskite structure)", "family": "metal films on oxides and halides", "design": {"metal": "Au(111)", "substrate": "LaInO3(100)"}, "interface": "Au(111) on LaInO₃(100) (orthorhombic perovskite structure)", "metal_structure": "fcc", "model": "A clean film on a clean face, at 0 K. It is strained to a common cell with at least six of its atoms to a layer, and never to a smaller one or a multiple of that, even where the two lattices match, so it usually meets the face at many different sites. The work of adhesion is the work to part them, or twice the metal's surface energy if that is less. The contact angle follows from it by the Young–Dupré equation.", "method": "r²SCAN+rVV10 with PAW at 450 eV, in the DFT code. The learned potential PET-MAD searched for the face's reconstruction and the film's placing, and DFT relaxed the lowest that it found, with the ceramic's lower half held and the film's outer layers rigid. There is no dipole correction. Each material's crystal and surface energy, and an insulator's band edges, were calculated once beforehand, and aren't among this design's timed runs.", "check_against_measurements": {"summary": "The work of adhesion was compared with published wetting, mostly read at second hand (Harding 1970, Ogino 1973, Li 1992, Gladkikh 2015, and others). Nearly all is of liquid drops, whose works were divided by 0.78, the median ratio of the liquids' measured tensions to the calculated surface energies. On 46 pairs, changes were 0.73 J/m² off, against 0.84 for predicting none, but changes of substrate alone were no better than predicting none, and Fe, Co and Ni on silica came out about 1 J/m² too low. So the least change is supported only for a change of metal. A single contact angle, fitted to all pairs, does better, at 0.60. Pairs that reacted in the laboratory were left out, though some are allowed here, such as Ti on MgO. The angle was not scored, and the height and the barrier are unchecked. Three pairs that were found later, on Y₂O₃ and BaTiO₃, were missed by 0.4 to 0.6 J/m², and leave those figures nearly as they are. Only 16 of the listed crystals were compared, so the rest are unchecked, as are films of Sb, Bi and compounds.", "properties": {"work of adhesion": {"bar": "missed, with an error in a change of 0.73 J/m² where at most 0.45 was allowed, and 73% of signs right where 80% were needed", "least_change_taken_as_resolved": "0.8 J/m²"}}, "failed": {"a work of adhesion's change between two substrates": "an error in a change of 0.68 J/m², against a bar of 0.45 and 0.60 for predicting no change"}}, "work_of_adhesion_J_per_m2": 0.96, "work_to_part_J_per_m2": 0.96, "work_to_part_before_sides_relax_J_per_m2": 1.15, "work_to_part_by_PET_MAD_J_per_m2": 0.41, "given_back_as_sides_relax_J_per_m2": {"film": 0.05, "ceramic": 0.13}, "contact_angle_degrees": 102, "metal_surface_energy_J_per_m2": 1.22, "ceramic_surface_energy_mean_of_both_faces_J_per_m2": 1.37, "first_layer_above_highest_ceramic_atom_angstrom": 2.15, "first_layer_to_nearest_ceramic_atom": {"Au–O": {"least_angstrom": 2.3, "mean_angstrom": 2.93, "film_atoms": 20, "film_atoms_near_the_least": 6, "near_means_within_angstrom": 0.35}, "Au–La": {"least_angstrom": 3.18, "mean_angstrom": 3.75, "film_atoms": 20, "film_atoms_near_the_least": 5, "near_means_within_angstrom": 0.35}, "Au–In": {"least_angstrom": 2.98, "mean_angstrom": 3.68, "film_atoms": 20, "film_atoms_near_the_least": 4, "near_means_within_angstrom": 0.35}}, "in_the_top_angstrom_of_a_cell_of_the_bare_face": "3 O, 1 La and 2 In", "area_angstrom2": 141.0, "film_principal_strains": [-0.014, -0.018], "angle_as_laid_between_film_shortest_in_plane_bond_and_face_shortest_repeat_degrees": 0.0, "k_mesh": [5, 1, 1], "electron_barrier_with_HSE06_edges_eV": 2.01, "ceramic_HSE06_gap_on_its_mesh_eV": 4.39, "barrier_range_over_the_middle_atoms_eV": 0.21, "barrier_definition": "The bulk's HSE06 conduction edge, lined up on the electrostatic potential at the slab's middle atoms, less the slab's r²SCAN+rVV10 Fermi level. The range is the span of those atoms' line-ups. That span is between single sites of a thin, relaxed slab, and isn't the mean's error. In 173 test designs the innermost atoms alone moved the mean by at most about 0.25 eV.", "bulk_HSE06_and_r2SCAN_edges_seconds_on_16_CPUs": 162, "crystals": ["LaInO₃ is indexed in Pnma, with a = 5.934 Å, b = 8.219 Å, c = 5.718 Å, as DFT relaxed it. It started from the Crystallography Open Database's entry 2013696, which PET-MAD relaxed first."], "structure_relaxed_by_PET_MAD": {"cell_angstrom": [[0.0, 5.718, 0.0], [-24.657, 0.0, 0.0], [0.0, 0.0, 31.313]], "elements": ["O", "O", "O", "O", "O", "O", "La", "La", "La", "O", "O", "O", "In", "In", "In", "In", "In", "In", "O", "O", "O", "La", "La", "La", "O", "O", "O", "O", "O", "O", "O", "O", "O", "O", "O", "O", "La", "La", "La", "O", "O", "O", "In", "In", "In", "In", "In", "In", "O", "O", "O", "La", "La", "La", "O", "O", "O", "O", "O", "O", "O", "O", "O", "O", "O", "O", "La", "La", "La", "O", "O", "O", "In", "In", "In", "In", "In", "In", "O", "O", "O", "La", "La", "La", "O", "O", "O", "O", "O", "O", "O", "O", "O", "O", "O", "O", "La", "La", "La", "O", "O", "O", "In", "In", "In", "In", "In", "In", "O", "O", "O", "La", "La", "La", "O", "O", "O", "O", "O", "O", "Au", "Au", "Au", "Au", "Au", "Au", "Au", "Au", "Au", "Au", "Au", "Au", "Au", "Au", "Au", "Au", "Au", "Au", "Au", "Au", "Au", "Au", "Au", "Au", "Au", "Au", "Au", "Au", "Au", "Au", "Au", "Au", "Au", "Au", "Au", "Au", "Au", "Au", "Au", "Au", "Au", "Au", "Au", "Au", "Au", "Au", "Au", "Au", "Au", "Au", "Au", "Au", "Au", "Au", "Au", "Au", "Au", "Au", "Au", "Au", "Au", "Au", "Au", "Au", "Au", "Au", "Au", "Au", "Au", "Au", "Au", "Au", "Au", "Au", "Au", "Au", "Au", "Au", "Au", "Au"], "positions_angstrom": [[-4.254, 1.949, 5.5], [-12.473, 1.949, 5.5], [-20.692, 1.949, 5.5], [-8.079, 1.949, 5.5], [-16.298, 1.949, 5.5], [-24.517, 1.949, 5.5], [-2.056, 2.728, 6.146], [-10.276, 2.728, 6.146], [-18.495, 2.728, 6.146], [-6.166, 5.07, 6.036], [-14.385, 5.07, 6.036], [-22.604, 5.07, 6.036], [-24.543, 0.088, 6.436], [-8.105, 0.088, 6.436], [-16.324, 0.088, 6.436], [-4.227, 0.088, 6.436], [-12.446, 0.088, 6.436], [-20.666, 0.088, 6.436], [-2.057, 0.398, 6.503], [-10.276, 0.398, 6.503], [-18.495, 0.398, 6.503], [-6.167, 2.8, 6.546], [-14.386, 2.8, 6.546], [-22.605, 2.8, 6.546], [-3.632, 4.03, 7.494], [-11.851, 4.03, 7.494], [-20.07, 4.03, 7.494], [-0.48, 4.03, 7.493], [-8.699, 4.03, 7.493], [-16.918, 4.03, 7.493], [-4.57, 1.062, 8.282], [-12.79, 1.062, 8.282], [-21.009, 1.062, 8.282], [-7.757, 1.064, 8.28], [-15.976, 1.064, 8.28], [-24.195, 1.064, 8.28], [-2.056, 5.594, 8.975], [-10.276, 5.594, 8.975], [-18.495, 5.594, 8.975], [-6.165, 3.534, 9.017], [-14.384, 3.534, 9.017], [-22.603, 3.534, 9.017], [-24.623, 2.884, 9.302], [-8.184, 2.884, 9.302], [-16.404, 2.884, 9.302], [-4.146, 2.883, 9.303], [-12.365, 2.883, 9.303], [-20.584, 2.883, 9.303], [-2.055, 2.26, 9.425], [-10.274, 2.26, 9.425], [-18.493, 2.26, 9.425], [-6.165, 0.092, 9.75], [-14.384, 0.092, 9.75], [-22.603, 0.092, 9.75], [-3.622, 4.599, 10.513], [-11.841, 4.599, 10.513], [-20.06, 4.599, 10.513], [-0.487, 4.599, 10.513], [-8.706, 4.599, 10.513], [-16.926, 4.599, 10.513], [-4.59, 1.768, 11.138], [-12.825, 1.751, 11.135], [-21.011, 1.748, 11.148], [-7.738, 1.77, 11.139], [-15.975, 1.75, 11.148], [-24.161, 1.753, 11.137], [-2.072, 2.976, 11.935], [-10.256, 2.976, 11.935], [-18.494, 2.934, 11.963], [-6.164, 5.13, 12.152], [-14.383, 5.098, 12.145], [-22.604, 5.098, 12.144], [-0.018, 0.024, 12.322], [-8.235, 0.044, 12.333], [-16.456, -0.004, 12.337], [-4.095, 0.044, 12.333], [-12.312, 0.024, 12.322], [-20.532, -0.005, 12.338], [-2.053, 0.673, 12.554], [-10.277, 0.673, 12.554], [-18.494, 0.626, 12.59], [-6.163, 2.766, 12.704], [-14.395, 2.74, 12.687], [-22.587, 2.739, 12.688], [-3.643, 3.983, 13.428], [-11.871, 3.945, 13.391], [-20.097, 3.914, 13.437], [-0.458, 3.945, 13.39], [-8.684, 3.983, 13.426], [-16.89, 3.917, 13.437], [-4.603, 1.232, 14.13], [-12.791, 1.139, 14.165], [-21.055, 1.127, 14.152], [-7.722, 1.233, 14.13], [-15.93, 1.128, 14.152], [-24.193, 1.137, 14.167], [-2.052, 5.685, 14.983], [-10.276, 5.686, 14.982], [-18.493, 5.596, 14.996], [-6.163, 3.4, 15.098], [-14.36, 3.336, 15.06], [-22.624, 3.336, 15.061], [-0.093, 2.917, 15.248], [-8.288, 2.974, 15.318], [-16.495, 2.844, 15.33], [-4.037, 2.974, 15.321], [-12.233, 2.919, 15.25], [-20.488, 2.842, 15.335], [-2.068, 2.247, 15.438], [-10.26, 2.249, 15.435], [-18.491, 2.179, 15.391], [-6.163, 5.724, 15.545], [-14.376, 5.622, 15.554], [-22.61, 5.621, 15.559], [-3.913, 4.918, 16.158], [-12.07, 4.771, 16.217], [-20.376, 4.762, 16.189], [-0.256, 4.768, 16.212], [-8.414, 4.919, 16.152], [-16.606, 4.761, 16.188], [-3.707, 0.16, 18.466], [-3.71, 2.984, 18.404], [-6.168, 1.6, 18.421], [-8.635, 0.172, 18.45], [-6.172, 4.422, 18.616], [-8.619, 2.988, 18.389], [-11.109, 1.696, 18.463], [-13.592, 0.37, 18.576], [-11.139, 4.545, 18.484], [-13.592, 3.15, 18.433], [-16.044, 1.807, 18.225], [-18.499, 0.404, 18.556], [-16.061, 4.651, 18.496], [-18.498, 3.192, 18.524], [-20.948, 1.808, 18.217], [-23.405, 0.363, 18.583], [-20.939, 4.656, 18.499], [-23.4, 3.152, 18.441], [-1.222, 1.692, 18.456], [-1.195, 4.538, 18.48], [-2.045, 0.244, 20.922], [-2.046, 3.114, 20.92], [-4.509, 1.639, 20.954], [-6.991, 0.204, 20.978], [-4.505, 4.5, 20.989], [-6.992, 3.048, 21.011], [-9.448, 1.633, 20.929], [-11.916, 0.243, 20.987], [-9.465, 4.488, 20.896], [-11.924, 3.102, 20.965], [-14.395, 1.713, 21.006], [-16.835, 0.295, 20.964], [-14.397, 4.556, 20.924], [-16.836, 3.137, 20.945], [-19.316, 1.73, 20.996], [-21.751, 0.294, 20.961], [-19.302, 4.584, 20.968], [-21.758, 3.149, 20.916], [-24.236, 1.713, 21.013], [-24.224, 4.559, 20.976], [-0.399, 0.242, 23.445], [-0.399, 3.101, 23.445], [-2.864, 1.672, 23.445], [-5.33, 0.242, 23.445], [-2.864, 4.53, 23.445], [-5.33, 3.101, 23.445], [-7.796, 1.672, 23.445], [-10.262, 0.242, 23.445], [-7.796, 4.53, 23.445], [-10.262, 3.101, 23.445], [-12.727, 1.672, 23.445], [-15.193, 0.242, 23.445], [-12.727, 4.53, 23.445], [-15.193, 3.101, 23.445], [-17.659, 1.672, 23.445], [-20.124, 0.242, 23.445], [-17.659, 4.53, 23.445], [-20.124, 3.101, 23.445], [-22.59, 1.672, 23.445], [-22.59, 4.53, 23.445], [-3.686, 0.242, 25.813], [-3.686, 3.101, 25.813], [-6.152, 1.672, 25.813], [-8.618, 0.242, 25.813], [-6.152, 4.53, 25.813], [-8.618, 3.101, 25.813], [-11.083, 1.672, 25.813], [-13.549, 0.242, 25.813], [-11.083, 4.53, 25.813], [-13.549, 3.101, 25.813], [-16.015, 1.672, 25.813], [-18.481, 0.242, 25.813], [-16.015, 4.53, 25.813], [-18.481, 3.101, 25.813], [-20.946, 1.672, 25.813], [-23.412, 0.242, 25.813], [-20.946, 4.53, 25.813], [-23.412, 3.101, 25.813], [-1.22, 1.672, 25.813], [-1.22, 4.53, 25.813]]}, "structure_relaxed_by_DFT": {"cell_angstrom": [[0.0, 5.718, 0.0], [-24.657, 0.0, 0.0], [0.0, 0.0, 31.313]], "elements": ["O", "O", "O", "O", "O", "O", "La", "La", "La", "O", "O", "O", "In", "In", "In", "In", "In", "In", "O", "O", "O", "La", "La", "La", "O", "O", "O", "O", "O", "O", "O", "O", "O", "O", "O", "O", "La", "La", "La", "O", "O", "O", "In", "In", "In", "In", "In", "In", "O", "O", "O", "La", "La", "La", "O", "O", "O", "O", "O", "O", "O", "O", "O", "O", "O", "O", "La", "La", "La", "O", "O", "O", "In", "In", "In", "In", "In", "In", "O", "O", "O", "La", "La", "La", "O", "O", "O", "O", "O", "O", "O", "O", "O", "O", "O", "O", "La", "La", "La", "O", "O", "O", "In", "In", "In", "In", "In", "In", "O", "O", "O", "La", "La", "La", "O", "O", "O", "O", "O", "O", "Au", "Au", "Au", "Au", "Au", "Au", "Au", "Au", "Au", "Au", "Au", "Au", "Au", "Au", "Au", "Au", "Au", "Au", "Au", "Au", "Au", "Au", "Au", "Au", "Au", "Au", "Au", "Au", "Au", "Au", "Au", "Au", "Au", "Au", "Au", "Au", "Au", "Au", "Au", "Au", "Au", "Au", "Au", "Au", "Au", "Au", "Au", "Au", "Au", "Au", "Au", "Au", "Au", "Au", "Au", "Au", "Au", "Au", "Au", "Au", "Au", "Au", "Au", "Au", "Au", "Au", "Au", "Au", "Au", "Au", "Au", "Au", "Au", "Au", "Au", "Au", "Au", "Au", "Au", "Au"], "positions_angstrom": [[-4.254, 1.949, 5.5], [-12.473, 1.949, 5.5], [-20.692, 1.949, 5.5], [-8.079, 1.949, 5.5], [-16.298, 1.949, 5.5], [-24.517, 1.949, 5.5], [-2.056, 2.728, 6.146], [-10.276, 2.728, 6.146], [-18.495, 2.728, 6.146], [-6.166, 5.07, 6.036], [-14.385, 5.07, 6.036], [-22.604, 5.07, 6.036], [-24.543, 0.088, 6.436], [-8.105, 0.088, 6.436], [-16.324, 0.088, 6.436], [-4.227, 0.088, 6.436], [-12.446, 0.088, 6.436], [-20.666, 0.088, 6.436], [-2.057, 0.398, 6.503], [-10.276, 0.398, 6.503], [-18.495, 0.398, 6.503], [-6.167, 2.8, 6.546], [-14.386, 2.8, 6.546], [-22.605, 2.8, 6.546], [-3.632, 4.03, 7.494], [-11.851, 4.03, 7.494], [-20.07, 4.03, 7.494], [-0.48, 4.03, 7.493], [-8.699, 4.03, 7.493], [-16.918, 4.03, 7.493], [-4.57, 1.062, 8.282], [-12.79, 1.062, 8.282], [-21.009, 1.062, 8.282], [-7.757, 1.064, 8.28], [-15.976, 1.064, 8.28], [-24.195, 1.064, 8.28], [-2.056, 5.594, 8.975], [-10.276, 5.594, 8.975], [-18.495, 5.594, 8.975], [-6.165, 3.534, 9.017], [-14.384, 3.534, 9.017], [-22.603, 3.534, 9.017], [-24.623, 2.884, 9.302], [-8.184, 2.884, 9.302], [-16.404, 2.884, 9.302], [-4.146, 2.883, 9.303], [-12.365, 2.883, 9.303], [-20.584, 2.883, 9.303], [-2.055, 2.26, 9.425], [-10.274, 2.26, 9.425], [-18.493, 2.26, 9.425], [-6.165, 0.092, 9.75], [-14.384, 0.092, 9.75], [-22.603, 0.092, 9.75], [-3.622, 4.599, 10.513], [-11.841, 4.599, 10.513], [-20.06, 4.599, 10.513], [-0.487, 4.599, 10.513], [-8.706, 4.599, 10.513], [-16.926, 4.599, 10.513], [-4.582, 1.774, 11.152], [-12.808, 1.76, 11.15], [-21.006, 1.752, 11.159], [-7.747, 1.772, 11.15], [-15.982, 1.751, 11.157], [-24.178, 1.759, 11.152], [-2.068, 2.974, 11.934], [-10.26, 2.975, 11.934], [-18.494, 2.936, 11.967], [-6.164, 5.139, 12.182], [-14.378, 5.114, 12.179], [-22.608, 5.112, 12.18], [-0.028, 0.019, 12.319], [-8.24, 0.038, 12.327], [-16.464, -0.004, 12.333], [-4.089, 0.039, 12.326], [-12.301, 0.021, 12.316], [-20.523, -0.005, 12.334], [-2.056, 0.679, 12.561], [-10.272, 0.679, 12.558], [-18.494, 0.633, 12.614], [-6.167, 2.775, 12.681], [-14.397, 2.752, 12.665], [-22.59, 2.75, 12.669], [-3.634, 3.998, 13.46], [-11.846, 3.968, 13.43], [-20.095, 3.932, 13.461], [-0.482, 3.965, 13.434], [-8.691, 3.995, 13.458], [-16.891, 3.932, 13.456], [-4.592, 1.226, 14.133], [-12.765, 1.144, 14.164], [-21.06, 1.139, 14.142], [-7.736, 1.228, 14.131], [-15.924, 1.142, 14.137], [-24.22, 1.141, 14.167], [-2.062, 5.685, 14.969], [-10.271, 5.688, 14.967], [-18.493, 5.613, 15.019], [-6.164, 3.386, 15.099], [-14.347, 3.328, 15.068], [-22.638, 3.325, 15.073], [-0.1, 2.908, 15.279], [-8.286, 2.962, 15.332], [-16.488, 2.85, 15.337], [-4.045, 2.963, 15.328], [-12.23, 2.914, 15.274], [-20.495, 2.847, 15.342], [-2.078, 2.242, 15.498], [-10.256, 2.245, 15.498], [-18.49, 2.201, 15.421], [-6.165, 5.718, 15.477], [-14.366, 5.637, 15.466], [-22.618, 5.633, 15.469], [-3.925, 4.922, 16.181], [-12.042, 4.786, 16.228], [-20.398, 4.786, 16.188], [-0.284, 4.783, 16.229], [-8.406, 4.929, 16.172], [-16.584, 4.79, 16.176], [-3.679, 0.141, 18.338], [-3.691, 2.955, 18.376], [-6.139, 1.585, 18.328], [-8.615, 0.147, 18.316], [-6.151, 4.413, 18.566], [-8.581, 2.95, 18.352], [-11.109, 1.695, 18.363], [-13.6, 0.351, 18.519], [-11.142, 4.545, 18.408], [-13.597, 3.122, 18.354], [-16.032, 1.779, 18.093], [-18.48, 0.375, 18.49], [-16.064, 4.629, 18.415], [-18.483, 3.151, 18.432], [-20.919, 1.777, 18.089], [-23.359, 0.345, 18.529], [-20.911, 4.629, 18.425], [-23.361, 3.118, 18.356], [-1.162, 1.69, 18.347], [-1.162, 4.537, 18.392], [-2.032, 0.241, 20.772], [-2.024, 3.115, 20.794], [-4.498, 1.624, 20.832], [-6.982, 0.202, 20.854], [-4.478, 4.495, 20.867], [-6.98, 3.045, 20.9], [-9.439, 1.614, 20.797], [-11.898, 0.239, 20.865], [-9.447, 4.48, 20.752], [-11.906, 3.098, 20.835], [-14.381, 1.708, 20.897], [-16.812, 0.288, 20.848], [-14.376, 4.543, 20.807], [-16.819, 3.124, 20.809], [-19.311, 1.719, 20.876], [-21.724, 0.278, 20.85], [-19.272, 4.567, 20.845], [-21.74, 3.134, 20.791], [-24.235, 1.704, 20.899], [-24.198, 4.548, 20.843], [-0.42, 0.246, 23.241], [-0.42, 3.104, 23.241], [-2.886, 1.675, 23.241], [-5.352, 0.246, 23.241], [-2.886, 4.534, 23.241], [-5.352, 3.104, 23.241], [-7.818, 1.675, 23.241], [-10.283, 0.246, 23.241], [-7.818, 4.534, 23.241], [-10.283, 3.104, 23.241], [-12.749, 1.675, 23.241], [-15.215, 0.246, 23.241], [-12.749, 4.534, 23.241], [-15.215, 3.104, 23.241], [-17.68, 1.675, 23.241], [-20.146, 0.246, 23.241], [-17.68, 4.534, 23.241], [-20.146, 3.104, 23.241], [-22.612, 1.675, 23.241], [-22.612, 4.534, 23.241], [-3.708, 0.246, 25.608], [-3.708, 3.104, 25.608], [-6.174, 1.675, 25.608], [-8.64, 0.246, 25.608], [-6.174, 4.534, 25.608], [-8.64, 3.104, 25.608], [-11.105, 1.675, 25.608], [-13.571, 0.246, 25.608], [-11.105, 4.534, 25.608], [-13.571, 3.104, 25.608], [-16.037, 1.675, 25.608], [-18.502, 0.246, 25.608], [-16.037, 4.534, 25.608], [-18.502, 3.104, 25.608], [-20.968, 1.675, 25.608], [-23.434, 0.246, 25.608], [-20.968, 4.534, 25.608], [-23.434, 3.104, 25.608], [-1.242, 1.675, 25.608], [-1.242, 4.534, 25.608]]}, "run_times": ["search of a film's placings with PET-MAD (200 atoms): 83 s on 16 vCPUs (AMD EPYC).", "r²SCAN+rVV10 relaxation of a slab, 5 runs (80 to 200 atoms): 94 to 1,529 s each on 16 vCPUs (AMD EPYC, Intel Xeon).", "r²SCAN+rVV10 levels of a slab (200 atoms): 296 s on 16 vCPUs (AMD EPYC)."]}